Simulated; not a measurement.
{"material": "amorphous SiO₂/largely crystalline HfO₂ with an oxide layer of Gd, at 10.9×10¹⁴ cations/cm²", "family": "thinner and thicker dipole layers between amorphous silica and largely crystalline hafnia", "design": {"dopant": "Gd", "codopant": null, "share": 50, "cations": 12}, "added_cations_1e14_per_cm2": {"Gd": 10.88}, "method": "Learned potentials made this structure. NEP89 quenched the two films, and PET-MAD relaxed them, and then, with every mass set to 25 u, melted the middle of the stack at 5000 K, held it at 3200 K for 4.5 ps, cooled it to 1400 K in 9 ps and then to 100 K, and relaxed it. r²SCAN in VASP at 420 eV (PAW, Γ point, dipole correction) then relaxed it for up to 12 steps, towards 0.12 eV/Å. Atoms tagged 0 stayed where the potentials put them, and those tagged 2 moved as one body. A threshold shift is the vacuum step of a blank, which is the same stack with a layer of HfO₂, less this stack's. The learned potential is poor for open 4f shells, so it melted Y in place of Gd, and only the DFT relaxation tells the two apart. There Gd is trivalent, with its 4f electrons held in the core, so their levels are left out of the gap. Our DFT code has no PAW file of Eu, Gd or Yb with 4f in the core, so VASP calculated these cells. The undoped ones are our DFT code's. The blank's layer has as many cations as this one. What HSE06 adds to the blank is taken from a blank with eight. No cell was tested for whether bonds still join the silica to the hafnia.", "check_against_measurements": "At this dose the method failed its check. With La, Al and Y, mean shifts from the blank were 0.37 V off, where predicting no shift gives 0.29, though the three came out in the measured order. From the stack with no layer, which wasn't the check's zero, they were 0.20 V off. The measured values were interpolated or scaled from other doses, and the other elements and quantities are unchecked at this one. Measured with Gd alone, in other stacks: about −0.35 V from a cap of unknown dose, though +0.11 V without the gate's silicon overlayer (Caraveo-Frescas et al., Applied Physics Letters, 2012).", "limits": "There is no silicon channel, gate metal or fixed charge, and the layer was put at the interface by hand. The potentials have no explicit long-range electrostatics. PET-MAD's energies favour large dipoles more than r²SCAN's do, so it probably exaggerates differences between layers. The slab's free faces can set its gap. The melt's height is fixed by an assumed volume for each oxide, which the added thickness mostly repeats.", "note": "This is one small glass. Its step scatters from glass to glass by 0.6 to 1.2 V, depending on the layer, so only the mean of many is a prediction. A state's shares are of its weight inside VASP's PAW spheres, and another division would give other shares.", "zero_of_the_shifts": "The blank only adds HfO₂ to HfO₂, which should shift nothing, yet its vacuum step lies 0.41 ± 0.05 V from that of the stack with no layer, for an unknown cause. So the zero of these shifts is unsure by about that much, and those from the blank were mostly more negative than the measured ones.", "threshold_shift_of_all_cells_V": {"mean": -0.701, "standard_error": 0.078, "cells": 128, "mean_from_the_stack_with_no_layer": -0.291}, "r2SCAN": {"vacuum_step_hafnia_less_silica_eV": -0.35, "slab_gap_eV": 4.007, "highest_filled_state_shares": {"O": 0.91, "Si": 0.0, "Hf": 0.03, "Gd": 0.07}, "lowest_empty_state_shares": {"O": 0.27, "Si": 0.05, "Hf": 0.12, "Gd": 0.56}, "threshold_shift_V": -0.935, "largest_force_left_eV_per_angstrom": 0.082, "dopants": {"Gd": {"effective_coordination_number": 5.13, "oxygen_bond_angstrom": 2.297, "share_of_its_oxygens_on_Si": 0.31, "share_of_its_oxygens_on_Hf": 0.64}}, "Si_O_Si_bridges": 42, "oxygens_on_one_Si": 12, "O_O_bonds": 0}, "structure_from_the_learned_potentials": {"cell_angstrom": [10.5, 10.5, 31.0], "elements": "O O Si Si Si Si O Si O O O Si O O O O O O O O Si Si Si Si O O O O O O O Si O O O O O O Si O Si O O O Si Si Si Si O O Si Si Si O O O Si O O O O O O Si Si Si O O O O O O Hf O O O Hf O Hf O O Hf Hf O Hf O O O O Hf O Hf Hf O O O O O O O O O O O O O O O O Hf O O Hf Hf O Hf O O O O Hf Hf Hf O Hf Hf Hf Hf O O O O O O Hf O O O O Hf Hf O O Hf Gd O O Gd O O Gd O O O Gd Gd O Gd O O O Gd O Gd Gd Gd O O O O Gd O Gd O", "tags": "010000111110011101010010010000100010011011011011111011111011000100110000112111222221222122211122112221212111111212222112121212211211222112112121111111111111111111111111111111", "positions_angstrom": [[1.488, 1.186, 7.091], [3.773, 1.476, 10.138], [5.208, 3.607, 6.436], [2.001, 6.512, 8.656], [0.108, 1.765, 7.786], [2.524, 10.424, 6.866], [8.422, 3.109, 11.859], [6.638, 10.481, 12.318], [7.054, 2.922, 14.295], [5.713, 1.194, 11.79], [7.11, 9.5, 11.081], [10.142, 4.735, 8.086], [2.964, 9.984, 8.384], [8.423, 5.689, 11.579], [4.128, 9.438, 10.418], [3.949, 6.365, 16.413], [0.076, 7.246, 5.292], [6.03, 4.675, 16.237], [6.92, 10.474, 6.304], [5.336, 5.832, 12.612], [5.449, 0.636, 6.638], [6.545, 5.991, 6.577], [4.282, 5.014, 11.735], [3.738, 6.014, 6.3], [5.057, 3.62, 8.052], [6.77, 4.053, 10.119], [7.717, 6.801, 5.821], [5.443, 2.107, 5.959], [2.614, 6.814, 5.468], [1.752, 9.341, 5.934], [2.343, 7.384, 9.965], [5.653, 4.68, 9.115], [9.348, 0.839, 7.277], [1.266, 7.563, 7.66], [6.214, 7.321, 15.351], [9.539, 5.99, 7.265], [3.376, 6.123, 7.885], [1.454, 9.883, 10.592], [8.256, 4.275, 10.733], [9.103, 8.836, 6.407], [2.632, 8.796, 10.713], [0.43, 1.65, 9.357], [10.342, 3.314, 7.306], [0.608, 1.48, 11.971], [8.233, 2.32, 13.309], [9.23, 7.217, 6.221], [4.221, 1.816, 11.678], [5.601, 6.251, 16.421], [4.51, 5.219, 10.129], [9.241, 4.368, 9.431], [0.392, 0.649, 10.647], [4.172, 0.146, 9.263], [1.891, 6.761, 12.609], [9.586, 2.496, 14.215], [5.789, 9.467, 13.281], [9.417, 10.49, 10.494], [9.361, 7.036, 11.755], [7.96, 9.428, 8.501], [3.319, 1.144, 12.856], [9.069, 7.896, 10.394], [6.523, 4.466, 6.01], [3.907, 4.44, 5.872], [3.986, 0.092, 6.118], [8.393, 9.34, 10.072], [1.427, 7.761, 6.044], [8.323, 10.082, 7.075], [4.277, 3.398, 12.016], [0.442, 6.718, 11.877], [5.176, 6.732, 6.11], [1.083, 5.178, 8.696], [6.45, 5.825, 8.228], [5.37, 0.556, 8.257], [7.04, 1.39, 18.238], [4.285, 3.356, 20.292], [7.531, 4.205, 23.886], [2.3, 5.606, 22.048], [2.896, 7.065, 18.162], [9.303, 5.35, 21.993], [7.532, 7.986, 25.265], [0.536, 6.739, 23.683], [4.031, 4.21, 23.895], [5.782, 5.321, 24.169], [4.029, 7.988, 25.27], [0.031, 2.448, 19.516], [5.782, 0.077, 24.177], [0.531, 4.21, 23.895], [9.281, 1.44, 25.657], [5.322, 2.377, 17.618], [2.28, 1.444, 25.665], [4.031, 2.74, 25.289], [5.781, 1.442, 25.655], [1.999, 5.276, 15.721], [9.058, 4.004, 20.091], [0.376, 10.348, 19.967], [2.281, 9.137, 25.702], [2.281, 3.889, 25.708], [5.74, 0.883, 21.965], [9.019, 7.064, 16.171], [9.278, 3.885, 25.707], [0.534, 9.464, 23.885], [4.024, 1.491, 23.702], [8.542, 1.874, 17.102], [2.28, 6.694, 25.648], [4.09, 5.998, 19.484], [7.53, 1.487, 23.7], [9.194, 0.144, 22.04], [1.986, 2.703, 21.321], [7.179, 2.744, 19.888], [5.822, 5.748, 22.041], [3.898, 1.779, 21.472], [9.688, 7.825, 21.655], [4.019, 6.74, 23.684], [3.997, 0.487, 17.713], [0.533, 7.987, 25.27], [5.783, 9.133, 25.697], [2.281, 0.083, 24.183], [7.531, 9.46, 23.879], [9.2, 2.68, 21.683], [2.069, 5.095, 17.78], [4.029, 9.464, 23.885], [9.048, 9.172, 20.369], [0.531, 2.74, 25.289], [7.647, 6.684, 21.602], [9.282, 6.69, 25.637], [7.614, 1.403, 21.508], [9.281, 5.32, 24.169], [2.281, 5.327, 24.174], [4.037, 6.475, 21.478], [3.948, 8.33, 21.307], [5.784, 3.886, 25.708], [7.536, 5.394, 20.096], [2.24, 0.314, 22.037], [5.779, 6.693, 25.635], [0.533, 1.492, 23.702], [7.531, 2.738, 25.285], [0.156, 4.671, 15.864], [9.594, 9.739, 16.72], [9.28, 9.13, 25.695], [7.25, 8.426, 20.878], [0.551, 6.387, 21.413], [9.283, 0.077, 24.178], [8.829, 4.417, 18.06], [7.53, 6.733, 23.681], [0.421, 1.463, 21.434], [8.619, 3.8, 15.972], [1.462, 10.234, 14.589], [3.268, 9.095, 18.104], [3.548, 9.88, 14.11], [3.871, 0.684, 19.793], [1.701, 6.745, 14.206], [0.013, 0.836, 17.926], [0.28, 5.085, 19.89], [2.884, 3.63, 14.989], [8.824, 7.76, 13.094], [2.511, 9.473, 20.309], [7.662, 8.384, 17.233], [1.348, 7.31, 16.769], [0.032, 8.424, 15.316], [7.904, 0.728, 13.013], [6.208, 6.689, 17.85], [1.614, 7.385, 19.825], [10.185, 6.182, 17.851], [8.044, 0.371, 19.698], [1.245, 1.817, 13.919], [4.967, 2.87, 15.363], [6.644, 7.378, 13.281], [2.171, 1.539, 17.79], [2.665, 8.236, 12.292], [2.766, 5.516, 12.088], [6.081, 10.244, 17.665], [2.099, 3.438, 19.246], [9.102, 7.919, 18.831], [5.797, 4.536, 19.068], [4.166, 0.743, 15.666]]}, "structure_after_r2SCAN": {"cell_angstrom": [10.5, 10.5, 31.0], "elements": "O O Si Si Si Si O Si O O O Si O O O O O O O O Si Si Si Si O O O O O O O Si O O O O O O Si O Si O O O Si Si Si Si O O Si Si Si O O O Si O O O O O O Si Si Si O O O O O O Hf O O O Hf O Hf O O Hf Hf O Hf O O O O Hf O Hf Hf O O O O O O O O O O O O O O O O Hf O O Hf Hf O Hf O O O O Hf Hf Hf O Hf Hf Hf Hf O O O O O O Hf O O O O Hf Hf O O Hf Gd O O Gd O O Gd O O O Gd Gd O Gd O O O Gd O Gd Gd Gd O O O O Gd O Gd O", "tags": "010000111110011101010010010000100010011011011011111011111011000100110000112111222221222122211122112221212111111212222112121212211211222112112121111111111111111111111111111111", "positions_angstrom": [[1.488, 1.186, 7.091], [3.73, 1.475, 10.112], [5.208, 3.607, 6.436], [2.001, 6.512, 8.656], [0.108, 1.765, 7.786], [2.524, 10.424, 6.866], [8.474, 3.017, 11.746], [6.635, 10.395, 12.202], [6.974, 2.793, 14.047], [5.744, 1.104, 11.606], [7.137, 9.349, 11.034], [10.142, 4.735, 8.086], [2.964, 9.984, 8.384], [8.431, 5.643, 11.565], [4.151, 9.425, 10.398], [3.743, 6.237, 16.162], [0.076, 7.246, 5.292], [5.912, 4.675, 15.847], [6.92, 10.474, 6.304], [5.385, 5.783, 12.554], [5.449, 0.636, 6.638], [6.545, 5.991, 6.577], [4.32, 4.947, 11.716], [3.738, 6.014, 6.3], [5.057, 3.62, 8.052], [6.767, 4.042, 10.106], [7.717, 6.801, 5.821], [5.443, 2.107, 5.959], [2.614, 6.814, 5.468], [1.752, 9.341, 5.934], [2.391, 7.378, 9.935], [5.653, 4.68, 9.115], [9.348, 0.839, 7.277], [1.266, 7.563, 7.66], [5.911, 7.398, 15.178], [9.539, 5.99, 7.265], [3.376, 6.123, 7.885], [1.47, 9.853, 10.57], [8.261, 4.232, 10.703], [9.103, 8.836, 6.407], [2.657, 8.784, 10.686], [0.414, 1.627, 9.351], [10.342, 3.314, 7.306], [0.652, 1.456, 11.941], [8.23, 2.2, 13.173], [9.23, 7.217, 6.221], [4.252, 1.755, 11.642], [5.391, 6.194, 16.169], [4.497, 5.184, 10.112], [9.234, 4.37, 9.405], [0.405, 0.617, 10.636], [4.172, 0.146, 9.263], [1.888, 6.676, 12.476], [9.534, 2.372, 14.128], [5.79, 9.416, 13.183], [9.45, 10.413, 10.484], [9.424, 6.962, 11.636], [7.96, 9.428, 8.501], [3.401, 1.056, 12.825], [9.108, 7.806, 10.272], [6.523, 4.466, 6.01], [3.907, 4.44, 5.872], [3.986, 0.092, 6.118], [8.434, 9.267, 10.041], [1.427, 7.761, 6.044], [8.323, 10.082, 7.075], [4.359, 3.333, 12.024], [0.49, 6.588, 11.655], [5.176, 6.732, 6.11], [1.083, 5.178, 8.696], [6.45, 5.825, 8.228], [5.37, 0.556, 8.257], [6.85, 1.337, 18.004], [4.132, 3.246, 20.12], [7.354, 4.043, 23.577], [2.111, 5.444, 21.752], [2.702, 6.952, 17.916], [9.132, 5.204, 21.716], [7.355, 7.824, 24.956], [0.359, 6.578, 23.374], [3.854, 4.049, 23.586], [5.605, 5.16, 23.86], [3.853, 7.827, 24.961], [-0.143, 2.329, 19.287], [5.605, -0.084, 23.868], [0.355, 4.048, 23.586], [9.104, 1.278, 25.348], [5.181, 2.384, 17.39], [2.104, 1.283, 25.356], [3.854, 2.579, 24.98], [5.605, 1.28, 25.346], [1.833, 5.193, 15.508], [8.902, 3.867, 19.867], [0.177, 10.232, 19.693], [2.105, 8.976, 25.392], [2.104, 3.728, 25.399], [5.566, 0.744, 21.663], [8.74, 6.92, 15.88], [9.101, 3.724, 25.398], [0.357, 9.302, 23.576], [3.847, 1.33, 23.393], [8.321, 1.794, 16.854], [2.103, 6.533, 25.339], [3.844, 5.823, 19.217], [7.353, 1.326, 23.391], [9.015, -0.004, 21.751], [1.81, 2.55, 21.093], [7.023, 2.636, 19.671], [5.664, 5.601, 21.716], [3.717, 1.653, 21.236], [9.495, 7.666, 21.337], [3.842, 6.578, 23.375], [3.822, 0.398, 17.497], [0.356, 7.826, 24.961], [5.607, 8.971, 25.388], [2.105, -0.079, 23.874], [7.355, 9.298, 23.57], [9.03, 2.526, 21.434], [1.869, 5.021, 17.532], [3.853, 9.303, 23.576], [8.864, 9.066, 20.11], [0.354, 2.578, 24.98], [7.49, 6.571, 21.313], [9.106, 6.528, 25.328], [7.439, 1.265, 21.23], [9.104, 5.159, 23.86], [2.104, 5.166, 23.865], [3.856, 6.288, 21.205], [3.738, 8.132, 20.995], [5.608, 3.725, 25.398], [7.435, 5.316, 19.798], [2.064, 0.171, 21.759], [5.603, 6.531, 25.326], [0.356, 1.33, 23.393], [7.354, 2.576, 24.976], [-0.005, 4.621, 15.605], [9.335, 9.636, 16.407], [9.103, 8.969, 25.386], [7.076, 8.31, 20.591], [0.373, 6.245, 21.141], [9.106, -0.085, 23.869], [8.676, 4.272, 17.843], [7.353, 6.572, 23.372], [0.244, 1.33, 21.163], [8.432, 3.802, 15.737], [1.405, 10.107, 14.474], [3.114, 8.998, 17.79], [3.512, 9.691, 14.065], [3.665, 0.616, 19.524], [1.584, 6.666, 14.04], [-0.206, 0.741, 17.641], [0.118, 4.934, 19.652], [2.723, 3.545, 14.781], [8.983, 7.748, 12.976], [2.323, 9.348, 20.013], [7.432, 8.343, 17.0], [1.172, 7.213, 16.532], [-0.153, 8.324, 15.026], [7.928, 0.613, 12.861], [5.972, 6.579, 17.623], [1.378, 7.249, 19.513], [9.998, 6.109, 17.639], [7.865, 0.252, 19.406], [1.245, 1.757, 13.947], [4.849, 2.801, 15.075], [6.728, 7.325, 13.208], [1.984, 1.452, 17.508], [2.665, 8.159, 12.232], [2.802, 5.433, 12.046], [5.855, 10.217, 17.44], [1.95, 3.344, 19.011], [8.931, 7.868, 18.545], [5.637, 4.44, 18.838], [4.032, 0.705, 15.493]]}, "run_times": ["melt and quench of 2 cells with the learned potential PET-MAD, 64 runs (174 atoms): 2,160 to 6,438 s each on 4 vCPUs (AMD EPYC, Intel Xeon).", "r²SCAN relaxation in VASP, 128 runs (174 atoms): 1,332 to 7,507 s each on 16 vCPUs (AMD EPYC, Intel Xeon).", "HSE06 single point in VASP, 4 runs (174 atoms): 1,498 to 1,744 s each on 16 vCPUs (AMD EPYC)."]}